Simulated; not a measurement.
{"formula": "Li2Sr6Cr2ON8", "space_group": "P-1", "property": "Seebeck coefficient against doping and temperature", "of": {"carriers": "holes"}, "method": {"name": "Boltzmann equation at a constant relaxation time, on HSE06's bands with spin–orbit coupling, as our own script fitted them to its levels and r²SCAN's", "program": "The DFT code and BoltzTraP2 26.3.1", "known_error": "In our only tests with gaps over 1 eV in r²SCAN, on three oxides and TiCoSb, whose gaps reach 2.2 eV, it fell short of all 14 measured coefficients, typically by a third."}, "notes": ["BoltzTraP2 interpolated the bands from 386 k-points that symmetry leaves distinct, and misses further points near the edges by about 1 meV.", "Each mass is that of one parabolic band with as many holes and the same conductivity or Seebeck coefficient.", "The values without an axis are for grains of all orientations side by side. In so low a symmetry the axes are the conductivity's principal ones, which are found anew at each doping and temperature.", "While one sign of carrier conducts, the coefficient depends on how the relaxation time changes with energy, and not on its length. The second set of values has scattering in proportion to the density of states, which in doped crystals missed measurements by more, nearly always falling short, and sometimes had the wrong sign.", "Doping only moves the Fermi level in the static crystal's bands, which is crude at 10²¹ per cm³. Phonon drag and polarons are left out, and whether the crystal can be so doped or so heated isn't calculated.", "The remaining notes are on the crystal's structure and ground state.", "The gap in r²SCAN is typically 20 to 30% too narrow, by our tests."], "caution": "Some of these results are doubtful; see the notes after them.", "values": {"net_doping_per_cm3": [1e+18, 1e+19, 1e+20, 1e+21], "seebeck_coefficient_microvolt_per_K": {"300 K": [690, 493, 299, 120], "600 K": [760, 562, 364, 168], "900 K": [793, 595, 397, 199]}, "seebeck_coefficient_with_scattering_by_density_of_states_microvolt_per_K": {"300 K": [589, 392, 206, 90], "600 K": [714, 515, 320, 143], "900 K": [764, 565, 368, 176]}, "seebeck_coefficient_by_axis_microvolt_per_K": {"best conducting": {"300 K": [693, 495, 302, 121], "600 K": [755, 557, 358, 160], "900 K": [782, 584, 385, 185]}, "second": {"300 K": [670, 472, 280, 119], "600 K": [768, 570, 373, 186], "900 K": [814, 615, 417, 223]}, "third": {"300 K": [717, 519, 320, 117], "600 K": [778, 580, 382, 185], "900 K": [818, 620, 422, 226]}}, "conductivity_over_relaxation_time_1e18_per_ohm_m_s": {"300 K": [0.011, 0.11, 1.0, 8.5], "600 K": [0.0077, 0.077, 0.76, 6.8], "900 K": [0.0061, 0.061, 0.6, 5.5]}, "conductivity_over_relaxation_time_by_axis_1e18_per_ohm_m_s": {"best conducting": {"300 K": [0.022, 0.22, 2.2, 18], "600 K": [0.016, 0.16, 1.6, 14], "900 K": [0.012, 0.12, 1.2, 11]}, "second": {"300 K": [0.0068, 0.068, 0.64, 4.7], "600 K": [0.0046, 0.046, 0.45, 4.1], "900 K": [0.0039, 0.039, 0.39, 3.7]}, "third": {"300 K": [0.0032, 0.032, 0.32, 2.8], "600 K": [0.0027, 0.027, 0.27, 2.4], "900 K": [0.0024, 0.024, 0.23, 2.2]}}, "fermi_level_below_the_valence_band_top_eV": {"300 K": [-0.14, -0.08, -0.02, 0.06], "600 K": [-0.35, -0.23, -0.11, 0.03], "900 K": [-0.57, -0.39, -0.21, -0.01]}, "conductivity_mass_in_electron_masses": {"300 K": [2.6, 2.6, 2.7, 3.3], "600 K": [3.7, 3.7, 3.7, 4.2], "900 K": [4.6, 4.6, 4.7, 5.1]}, "seebeck_mass_in_electron_masses": {"300 K": [4.6, 4.6, 4.7, 4.5], "600 K": [4.0, 4.0, 3.9, 3.6], "900 K": [3.4, 3.4, 3.4, 3.2]}, "highest_power_factor_over_relaxation_time_1e10_W_per_m_K2_s": {"300 K": 14, "600 K": 19, "900 K": 22}, "doping_at_that_power_factor_per_cm3": {"300 K": 5e+20, "600 K": 8e+20, "900 K": 1e+21}, "seebeck_coefficient_at_that_power_factor_microvolt_per_K": {"300 K": 170, "600 K": 187, "900 K": 199}, "gap_of_these_bands_eV": 2.77}, "structure": {"cell": {"a": 6.146, "b": 6.823, "c": 7.523, "alpha": 82.3, "beta": 75.16, "gamma": 70.02}, "sites": [["Li", "2i", 0.2746, 0.9906, 0.0912], ["Sr", "2i", 0.2008, 0.6886, 0.4665], ["Sr", "2i", 0.206, 0.6357, 0.929], ["Sr", "2i", 0.299, 0.1197, 0.6986], ["Cr", "2i", 0.2878, 0.2875, 0.2505], ["O", "1a", 0, 0, 0], ["N", "2i", 0.0348, 0.5096, 0.2656], ["N", "2i", 0.214, 0.0696, 0.3562], ["N", "2i", 0.4217, 0.2444, 0.0208], ["N", "2i", 0.4859, 0.3191, 0.3647]], "relaxed_in": "r²SCAN", "starting_structure": "a measured one from the Crystallography Open Database"}, "ground_state": {"method": "r²SCAN", "program": "dft", "energy_above_hull_meV_per_atom": 0, "magnetic_order": "none"}, "notes_on_the_results": {"notes": ["The bands are r²SCAN's, corrected by a fit to HSE06's own levels at 40 k-points. Near the edges the fit misses a point that is left out of it by about 4 meV, on average.", "The bands have a gap of 2.77 eV, against a gap of 2.01 eV in r²SCAN with spin–orbit coupling.", "Within 0.3 eV of their top, the valence bands have maxima at the zone-boundary point k = (0.5, 0.5, 0) (one valley), at a point near k = (0.01, −0.08, 0.28) (2 valleys, 0.03 eV lower) and at the zone-boundary point k = (0, 0.5, 0.5) (one valley, 0.25 eV lower). Here k is in the reciprocal axes of the conventional cell. Valleys with a barrier of under 15 meV between them count as one.", "The highest power factor is sought among the dopings of 10¹⁷ to 10²¹ per cm³ that give the coefficient the carriers' own sign, and leave the Fermi level within 0.5 eV of the gap. At 900 K it is still rising at one of those limits."]}, "run_times": {"this_property": ["r²SCAN+SOC single point with band energies, 8 runs (19 atoms, 36 k-points): from 18 s (bands at 12 k-points) to 76 s (bands at 100 k-points) on 16 vCPUs (AMD EPYC), summing to 5.7 min.", "Gaussian-process model of a hybrid's correction to the bands, 3 runs: 2 to 4 s each on 4 vCPUs (AMD EPYC), summing to 8 s.", "HSE06+SOC single point with band energies, 3 runs (19 atoms, 18 k-points, light settings): from 78 s (bands at 9 k-points) to 96 s (bands at 12 k-points) on 16 vCPUs (AMD EPYC), summing to 4.4 min.", "BoltzTraP2, band interpolation and Boltzmann transport (19 atoms, 12 bands, 386 irreducible k-points): 10 s on 4 vCPUs (AMD EPYC).", "BoltzTraP2, band interpolation and search for valleys (19 atoms, 12 bands, 386 irreducible k-points): 6 s on 4 vCPUs (AMD EPYC).", "Together these used 2.7 vCPU-hours."]}}